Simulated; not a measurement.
{"property": "cleavage", "host": "HfC", "host_structure": "rock-salt", "plane": "(1 1 1)", "series": ["The cleavage of rock-salt HfC", "The cleavage of rock-salt crystals on (1 1 1)"], "definition": "The work of separation is the energy to part the crystal at a cut, per unit area, and so is the sum of the two new faces' energies. The rigid one moves the two sides apart with no atom relaxed, and the traction is its slope with the opening. The cut is the one with the lowest relaxed work that was found in the plane's own cell, and the lowest work also counts any wider cell that was searched. Griffith's toughness is the stress intensity at which a sharp mode-I crack on this plane releases the lowest work, by anisotropic elasticity in plane strain. It is given as a range over the directions of the crack's front. It leaves out lattice trapping and plastic flow, so a ductile metal's real toughness is far higher. The z axis is the plane's normal, so a slab's upper face is (1 1 1).", "method": "r²SCAN in VASP 6.6.1 (a patched build), on 12 atoms that are 16.1 Å thick, in a cell of 3.28 × 3.28 Å at 60°, with about 12.5 Å of vacuum once they're apart. The learned potential PET-MAD ranked 1 cut of the plane's own cell, and searched the lowest for other forms, in 58 relaxations from shakes and bursts of heat. It searched 1 doubled cell and the 2×2 one likewise, for reconstructions and stepped cuts, in 936 more. r²SCAN then relaxed the starts that are listed, and every value and structure here is DFT's. No atom was added or removed, and a reconstruction of a longer period would be missed. Proposed forms in which a layer peels off were left out, since in a metastable crystal they begin another phase. So were clean faces on which the search's heat or hard shakes had put an atom on another element's site, or sunk one metal below another, which takes diffusion. The slab's middle, with 4 of its atoms, was held as in the crystal. The rest was relaxed on 75 k-points, and the energy is on 225 k-points, with Methfessel–Paxton smearing of 0.2 eV and, where its faces differ, a dipole correction. A relaxation had that only if the slab has a gap and its two vacuum levels differ by over 1 eV. The closed cell has the same points in the plane, and its cut was opened by lengthening its third vector, with fewer points along that as it opens, which can move the curve's tail by up to 3% of the work. All values are from plane waves to 600 eV and the PAW datasets Hf_sv_GW and C_GW_new. Stresses were corrected for the basis's Pulay stress. Moments, parallel on each face, were tried on any d elements among the atoms that lose bonds, and then also on any C or N that loses about three or more. A magnetic state is given if it's over 4 meV lower, so where moments are just setting in, a traction can be too high by a few per cent of the peak. PBEsol, RPBE and r²SCAN+rVV10 repeated the key energies, and the traction at r²SCAN's peak, as single points on its structures, strained to their own lattices, but for r²SCAN+rVV10, which is on r²SCAN's. The other functionals had the starting moments of r²SCAN's magnetic states, and tried no others. Bader's charges are from critic2. Neighbours are listed out to 2.83 Å, or to 1.22 times the nearest one's distance if that is more, and gaps are those on the k-mesh. There is no spin–orbit coupling, zero-point motion or temperature.", "known_errors": "The main method missed its check against published measurements, most of them taken from abstracts or at second hand: Griffith's toughness was off by 64% (1.3 MPa√m) at the median of 12 measured planes of metallic crystals, and too low in 9, as plastic flow adds to the real one, and the order was right in 60% of the pairs whose measurements differ by over 30%. The plane of lowest toughness was one that is seen to cleave most readily in 36 of 47 crystals. In a sample of planes, a finer k-mesh or a thicker slab moved the work by under 1%, but by 3% where a face reconstructs deeply. Single points in a second code, our DFT code, on the same structures gave most works within 2%, and all within about 4%. With dispersion a slab still attracts its images: twice the vacuum raised such functionals' works by up to 0.013 J/m², which is 3% of a layered crystal's. A harder search of the wider cells was then added wherever a wider form competes, except in metallic elements, but such a plane may have a still lower one. The traction is that of the cut of the lowest rigid work, and on the learned potential another cut's peak is over 10% lower in 4% of planes.", "doubts": ["Some of these results are doubtful; see the notes after them."], "rigid_work_of_separation_J_per_m2": {"r2SCAN": 11.48, "PBEsol": 11.72, "RPBE": 10.49, "r2SCAN+rVV10": 12.04}, "relaxed_work_of_separation_J_per_m2": {"r2SCAN": 10.5, "PBEsol": 10.71, "RPBE": 9.29, "r2SCAN+rVV10": 11.07}, "relaxed_work_of_separation_in_a_wider_cell_J_per_m2": {"r2SCAN": 6.7, "PBEsol": 6.75, "RPBE": 5.63, "r2SCAN+rVV10": 7.3}, "agreement_on_the_lowest_work": "The methods span 1.67 J/m², or 25% of their mean size.", "peak_traction_GPa": {"r2SCAN": 74.4, "PBEsol": 72.4, "RPBE": 65.5, "r2SCAN+rVV10": 75.6}, "agreement_on_the_traction": "The methods span 10.1 GPa, or 14% of their mean size.", "opening_at_the_peak_r2SCAN_ang": 0.68, "Griffith_toughness_r2SCAN_MPa_sqrt_m": [1.8, 1.8], "stiffness_along_the_normal_r2SCAN_GPa": 502, "cut": {"bonds_broken_in_the_cell": "3 Hf–C of 2.32 Å", "outermost_atoms": "1 Hf on the upper face and 1 C on the lower", "gap_between_its_atomic_planes_ang": 1.34, "bonds_broken_per_nm2": 32.2, "rigid_work_per_broken_bond_r2SCAN_eV": 2.23}, "perfect_crystal_r2SCAN": {"space_group": "Fm-3m (225)", "conventional_cell_to_which_the_indices_refer": {"a_ang": 4.641}, "atoms": [{"element": "C", "neighbours_ang": "6 Hf at 2.320", "bader_charge_e": -2.01}, {"element": "Hf", "neighbours_ang": "6 C at 2.320", "bader_charge_e": 2.01}]}, "starts_on_the_coarser_mesh_r2SCAN": [{"start": "the rigid cut", "work_J_per_m2": 11.53}, {"start": "the potential's lowest", "work_J_per_m2": 10.68}, {"start": "a trial of moments", "work_J_per_m2": 10.5, "ended": "as the one given"}, {"start": "a trial of moments that has some on C or N", "work_J_per_m2": 10.5}, {"start": "a shake of the best", "work_J_per_m2": 10.5}, {"start": "the potential's lowest", "cells": 4, "cut": "another, which is stepped", "work_J_per_m2": 7.54}, {"start": "the potential's lowest", "cells": 4, "cut": "another, which is stepped", "work_J_per_m2": 7.61}, {"start": "the potential's lowest", "cells": 4, "cut": "another, which is stepped", "work_J_per_m2": 6.88}, {"start": "a trial of moments", "cells": 4, "cut": "another, which is stepped", "work_J_per_m2": 6.7, "ended": "as the one given"}, {"start": "a trial of moments that has some on C or N", "cells": 4, "cut": "another, which is stepped", "work_J_per_m2": 6.7}], "relaxed_slab_r2SCAN": {"work_function_eV": {"upper_face": 3.69, "lower_face": 5.51}, "moment_muB_per_cell": 1.57, "outermost_atoms_of_the_upper_face": [{"element": "Hf", "depth_ang": 0.0, "moved_outwards_ang": -0.12, "moved_sideways_ang": 0.0, "neighbours_ang": "3 C at 2.217", "bader_charge_e": 1.25, "moment_muB": 0.7}, {"element": "C", "depth_ang": 1.15, "moved_outwards_ang": 0.06, "moved_sideways_ang": 0.0, "neighbours_ang": "3 Hf at 2.217, 3 Hf at 2.388", "bader_charge_e": -2.15, "moment_muB": 0.0}], "outermost_atoms_of_the_lower_face": [{"element": "C", "depth_ang": 0.0, "moved_outwards_ang": -0.76, "moved_sideways_ang": 1.89, "neighbours_ang": "1 C at 1.910, 3 Hf at 2.009", "bader_charge_e": -1.19, "moment_muB": 0.02}, {"element": "Hf", "depth_ang": 0.67, "moved_outwards_ang": -0.09, "moved_sideways_ang": 0.0, "neighbours_ang": "3 C at 2.009, 3 C at 2.266", "bader_charge_e": 1.92, "moment_muB": 0.01}, {"element": "C", "depth_ang": 1.91, "moved_outwards_ang": 0.01, "moved_sideways_ang": 0.0, "neighbours_ang": "1 C at 1.910, 3 Hf at 2.266, 3 Hf at 2.343", "bader_charge_e": -1.68, "moment_muB": 0.0}], "structure": {"cell_ang": [[3.282, 0.0, 0.0], [1.641, 2.842, 0.0], [0.0, 0.0, 27.2]], "atoms_ang": ["C 0.000 0.000 7.012", "Hf 1.641 0.948 7.679", "C 0.000 0.000 8.922", "Hf 3.282 1.895 10.300", "C 1.641 0.948 11.609", "Hf 4.923 2.842 12.948", "C 3.282 1.895 14.288", "Hf 6.563 3.789 15.628", "C 4.923 2.842 16.984", "Hf 8.204 4.737 18.261", "C 6.563 3.789 19.713", "Hf 9.845 5.684 20.866"]}}, "slab_in_the_wider_cell_r2SCAN": {"cell": "6.56 × 6.56 Å at 60°", "sort": "a stepped cut, which shares the atoms otherwise between the sides", "work_function_eV": {"upper_face": 4.72, "lower_face": 4.9}, "moment_muB_per_cell": 3.94, "outermost_atoms_of_the_upper_face": [{"element": "C", "depth_ang": 0.0, "neighbours_ang": "3 Hf at 2.125", "bader_charge_e": -1.64, "moment_muB": -0.09}, {"element": "Hf", "depth_ang": 1.12, "neighbours_ang": "1 C at 2.125, 2 C at 2.234, 1 C at 2.314", "bader_charge_e": 1.61, "moment_muB": 0.24}, {"element": "Hf", "depth_ang": 1.21, "neighbours_ang": "3 C at 2.187", "bader_charge_e": 1.38, "moment_muB": 0.38}, {"element": "C", "depth_ang": 2.31, "neighbours_ang": "3 Hf at 2.314, 3 Hf at 2.382", "bader_charge_e": -2.12, "moment_muB": -0.03}, {"element": "C", "depth_ang": 2.35, "neighbours_ang": "1 Hf at 2.187, 2 Hf at 2.235, 2 Hf at 2.365, 1 Hf at 2.423", "bader_charge_e": -2.04, "moment_muB": -0.01}], "outermost_atoms_of_the_lower_face": [{"element": "C", "depth_ang": 0.0, "neighbours_ang": "1 C at 1.304, 1 C at 1.332, 2 Hf at 2.392", "bader_charge_e": -1.12, "moment_muB": 0.03}, {"element": "C", "depth_ang": 0.21, "neighbours_ang": "1 C at 1.304, 1 Hf at 2.168, 1 C at 2.564, 2 Hf at 2.609", "bader_charge_e": -0.41, "moment_muB": -0.02}, {"element": "C", "depth_ang": 0.4, "neighbours_ang": "1 C at 1.332, 1 Hf at 2.132, 2 Hf at 2.434, 1 C at 2.564", "bader_charge_e": -0.66, "moment_muB": -0.01}, {"element": "Hf", "depth_ang": 1.79, "neighbours_ang": "2 C at 2.239, 1 C at 2.259, 1 C at 2.392, 1 C at 2.434, 1 C at 2.609", "bader_charge_e": 1.69, "moment_muB": 0.22}, {"element": "Hf", "depth_ang": 1.81, "neighbours_ang": "1 C at 2.168, 1 C at 2.240, 2 C at 2.256", "bader_charge_e": 1.7, "moment_muB": 0.26}], "structure": {"cell_ang": [[6.563, 0.0, 0.0], [3.282, 5.684, 0.0], [0.0, 0.0, 28.6]], "atoms_ang": ["C -0.344 0.198 6.082", "C 0.770 -0.445 5.868", "C 1.871 -1.081 6.264", "C 4.924 2.852 8.861", "Hf 1.612 0.896 7.661", "Hf 3.311 3.839 7.661", "Hf 4.952 0.929 7.682", "Hf 6.503 3.823 7.718", "C 0.000 -0.001 8.930", "C 1.659 2.831 8.826", "C 3.273 -0.007 8.861", "C 6.563 3.789 11.588", "Hf 3.275 1.898 10.291", "Hf 4.911 4.742 10.338", "Hf 6.567 1.894 10.315", "Hf 8.206 4.733 10.315", "C 1.641 0.951 11.589", "C 3.278 3.786 11.589", "C 4.923 0.946 11.582", "C 8.204 4.736 14.288", "Hf 4.922 2.842 12.948", "Hf 6.563 5.683 12.948", "Hf 8.204 2.842 12.948", "Hf 9.844 5.683 12.948", "C 3.281 1.894 14.288", "C 4.922 4.736 14.288", "C 6.563 1.894 14.288", "C 9.845 5.683 16.989", "Hf 6.563 3.789 15.628", "Hf 8.204 6.631 15.628", "Hf 9.844 3.789 15.628", "Hf 11.485 6.631 15.628", "C 4.919 2.840 16.999", "C 6.563 5.687 16.999", "C 8.207 2.840 17.000", "C 11.462 6.617 19.703", "Hf 8.194 4.730 18.278", "Hf 9.845 7.589 18.278", "Hf 11.496 4.730 18.279", "Hf 13.126 7.578 18.227", "C 6.563 3.789 19.738", "C 8.228 6.617 19.704", "C 9.845 3.816 19.703", "C 13.127 7.577 22.049", "Hf 9.845 5.683 20.843", "Hf 11.562 8.481 20.931", "Hf 13.127 5.770 20.931", "Hf 14.692 8.481 20.931"]}}, "notes_on_the_results": {"doubts": ["From either of two starts, a single point for PBEsol's value kept under half the moments of the state that it repeats, so it may be another magnetic state's.", "From either of two starts, a single point for RPBE's value kept under half the moments of the state that it repeats, so it may be another magnetic state's.", "r²SCAN gave the host's atoms at the faces moments of up to 0.96 μB, though the crystal isn't a magnet. It tends to overstate metals' magnetism.", "The wider slab's relaxation reaches its held middle, whose bonds changed by up to 0.9% and whose forces reach 0.6 eV/Å. So a thicker slab may give a lower work."]}, "run_times": ["r²SCAN relaxation of the crystal, in VASP (2 atoms): 259 s on 16 vCPUs (AMD EPYC).", "a search of cuts and their faces on the learned potential PET-MAD (12 atoms): 90 s on 16 vCPUs (Intel Xeon).", "r²SCAN relaxation of a slab, in VASP, 4 runs (12 atoms): 522 to 636 s each on 16 vCPUs (AMD EPYC, Intel Xeon).", "r²SCAN relaxation of a slab, from a shake, in VASP (12 atoms): 4,256 s on 16 vCPUs (AMD EPYC).", "r²SCAN single point of the closed cell, in VASP (12 atoms): 218 s on 16 vCPUs (AMD EPYC).", "r²SCAN single point of a slab, in VASP, 3 runs (12 atoms): 3,410 to 7,657 s each on 16 vCPUs (AMD EPYC, Intel Xeon).", "r²SCAN single point of a partly opened cut, in VASP, 11 runs (12 atoms): 172 to 3,566 s each on 16 vCPUs (AMD EPYC, Intel Xeon).", "PBEsol relaxation of the crystal, in VASP (2 atoms): 28 s on 16 vCPUs (Intel Xeon).", "PBEsol single point of the closed cell, in VASP (12 atoms): 118 s on 16 vCPUs (AMD EPYC).", "PBEsol single point of a slab, in VASP, 4 runs (12 atoms): 461 to 2,424 s each on 16 vCPUs (AMD EPYC, Intel Xeon).", "PBEsol single point of a partly opened cut, in VASP (12 atoms): 124 s on 16 vCPUs (AMD EPYC).", "RPBE relaxation of the crystal, in VASP (2 atoms): 29 s on 16 vCPUs (AMD EPYC).", "RPBE single point of the closed cell, in VASP (12 atoms): 83 s on 16 vCPUs (AMD EPYC).", "RPBE single point of a slab, in VASP, 4 runs (12 atoms): 452 to 872 s each on 16 vCPUs (AMD EPYC, Intel Xeon).", "RPBE single point of a partly opened cut, in VASP (12 atoms): 134 s on 16 vCPUs (Intel Xeon).", "r²SCAN+rVV10 single point of the closed cell, in VASP (12 atoms): 176 s on 16 vCPUs (AMD EPYC).", "r²SCAN+rVV10 single point of a slab, in VASP, 3 runs (12 atoms): 2,531 to 7,660 s each on 16 vCPUs (AMD EPYC, Intel Xeon).", "r²SCAN+rVV10 single point of a partly opened cut, in VASP (12 atoms): 469 s on 16 vCPUs (AMD EPYC).", "a search of faces in a wider cell on the learned potential PET-MAD, 4 runs (24 to 48 atoms): 154 to 1,575 s each on 16 vCPUs (AMD EPYC, Intel Xeon).", "r²SCAN relaxation of a slab, in VASP, 7 runs (48 atoms): 1,913 to 7,668 s each on 32 vCPUs (AMD EPYC, Intel Xeon).", "r²SCAN trial of moments, in VASP, 2 runs (48 atoms): 1,618 to 4,616 s each on 32 vCPUs (AMD EPYC).", "r²SCAN single point of a slab, in VASP, 3 runs (48 atoms): 5,137 to 11,587 s each on 32 vCPUs (AMD EPYC, Intel Xeon).", "PBEsol single point of a slab, in VASP, 4 runs (48 atoms): 3,300 to 5,502 s each on 32 vCPUs (AMD EPYC, Intel Xeon).", "RPBE single point of a slab, in VASP, 4 runs (48 atoms): 3,824 to 8,307 s each on 32 vCPUs (AMD EPYC, Intel Xeon).", "r²SCAN+rVV10 single point of a slab, in VASP, 2 runs (48 atoms): 7,000 to 20,604 s each on 32 vCPUs (AMD EPYC).", "r²SCAN phonons and stiffness of the unstrained crystal, in VASP (32 atoms): 1,386 s on 32 vCPUs (AMD EPYC)."]}